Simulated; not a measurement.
{"formula": "Zr5Ni", "space_group": "P4/mmm", "property": "electric field gradients and quadrupole couplings", "method": {"name": "r²SCAN", "program": "our DFT code", "known_error": "In our tests on 74 crystals, 83 quadrupole couplings of various elements lay typically 10% from the measured ones, and within 25% four times in five, though small ones can be far off."}, "notes": ["The gradients are for atoms at rest. Vzz is the tensor's principal value of largest size. A coupling is the size of eQVzz/h, for the isotope's tabulated quadrupole moment Q (Stone, IAEA, INDC(NDS)-0833, 2021). A site's number counts its element's sites in the structure's order.", "The gradient at Ni is less sure than the known error says. In our repeats of gradients over 0.3 × 10²¹ V/m² that passed our other checks, our DFT code's and VASP's sizes differed by over a quarter at 17 of 48 sites of Ni and 12 of 44 of Ir, against 4% of all others."], "caution": "Some of these results are doubtful; see the notes after them.", "structure": {"cell": {"a": 3.207, "c": 12.167}, "sites": [["Zr", "1a", 0, 0, 0], ["Zr", "2g", 0, 0, 0.3682], ["Zr", "2h", 0.5, 0.5, 0.1878], ["Ni", "1d", 0.5, 0.5, 0.5]], "relaxed_in": "r²SCAN", "starting_structure": "a calculated one from the Alexandria database"}, "values": {"sites": {"Zr1": {"Vzz_1e21_V_per_m2": 0.71, "asymmetry": 0.0, "isotope": "91Zr", "quadrupole_coupling_size_MHz": 3.04, "highest_NQR_line_MHz": 0.913}, "Zr2": {"Vzz_1e21_V_per_m2": 1.44, "asymmetry": 0.0, "isotope": "91Zr", "quadrupole_coupling_size_MHz": 6.12, "highest_NQR_line_MHz": 1.84}, "Zr3": {"Vzz_1e21_V_per_m2": -0.01}, "Ni": {"Vzz_1e21_V_per_m2": -1.38, "asymmetry": 0.0, "Vzz_axis": "along c", "isotope": "61Ni", "quadrupole_coupling_size_MHz": 5.4, "highest_NQR_line_MHz": 2.7}}}, "ground_state": {"method": "r²SCAN", "program": "our DFT code", "energy_above_hull_meV_per_atom": 61, "magnetic_order": "none"}, "notes_on_the_results": {"notes": ["By Löwdin's projections, Ni's d orbitals hold 8.84 electrons, and dxy + dx²−y² − (dxz + dyz)/2 − dz² is +0.02, with z along the axis of Vzz. These counts move charge from anions to cations, so they compare only between sites with like neighbours, and to about 0.03 electron. A positive imbalance makes Vzz more positive, but uneven p orbitals, which aren't counted, often outweigh it.", "At Zr1, Zr2 and Zr3, a coarser mesh of k-points may change the gradient by up to a quarter, or by 0.04 × 10²¹ V/m² where it is small.", "At Zr3 the asymmetry comes out as 0.00, and 91Zr's coupling and highest NQR line as 0.046 and 0.014 MHz. Only Vzz is given as a value, and it shows only that the gradient is near zero, since in a metal so small a one may be mostly the k-mesh's noise."]}, "run_times": {"this_property": ["Our DFT code, r²SCAN single point with electric field gradients (6 atoms, 3,240 k-points): 11 s on 16 vCPUs (AMD EPYC).", "Our DFT code, r²SCAN single point with electric field gradients (6 atoms, 1,536 k-points): 22 s on 4 vCPUs (AMD EPYC).", "Our DFT code, r²SCAN single point (6 atoms, 676 k-points): 17 s on 4 vCPUs (AMD EPYC).", "Together these used 5.5 vCPU-minutes."]}}